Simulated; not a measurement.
{"formula": "SrTa2O6", "space_group": "P4/mmm", "property": "band gap under pressure", "method": {"name": "r²SCAN, from cells of slightly less and more volume with the shape and atoms relaxed, at 0 K", "program": "dft", "known_error": "In our tests of r²SCAN on nine mostly stiff crystals without moments, the gap's dE/d ln V was on average 1.0 eV from the measured one and its dE/dP 7 meV per GPa, though a soft crystal's error per GPa can be many times that."}, "notes": ["The slopes leave out spin–orbit coupling, which can change them.", "The remaining notes are on the crystal's structure and ground state.", "The gap in r²SCAN is typically 20 to 30% too narrow, by our tests."], "structure": {"cell": {"a": 3.932, "c": 7.969}, "sites": [["Sr", "1a", 0, 0, 0], ["Ta", "2h", 0.5, 0.5, 0.2605], ["O", "1c", 0.5, 0.5, 0], ["O", "1d", 0.5, 0.5, 0.5], ["O", "4i", 0, 0.5, 0.2334]], "relaxed_in": "r²SCAN", "starting_structure": "a calculated one from the Open Quantum Materials Database"}, "values": {"gap_slope_with_pressure_meV_per_GPa": 10.5, "gap_slope_with_log_volume_eV": -2.27, "least_direct_gap_slope_with_log_volume_eV": -1.64, "hydrostatic_bulk_modulus_GPa": 217}, "ground_state": {"method": "r²SCAN", "program": "dft", "energy_above_hull_meV_per_atom": 27, "band_gap_eV": 2.66, "band_gap_with_spin_orbit_eV": 2.61, "magnetic_order": "none"}, "notes_on_the_results": {"notes": ["With 2% less and more volume (steps of 0.02 in ln V), and the shape and atoms relaxed, the pressure changes by +4.52 and −4.15 GPa, which is a bulk modulus of 217 GPa. Each 1% of volume changes a by 0.34% and c by 0.32%.", "The r²SCAN gap changes by +45 meV when squeezed and by −46 meV when stretched, so dE/d ln V is −2.27 eV and dE/dP is 10.5 meV per GPa.", "The least direct gap changes by +31 meV when squeezed and by −35 meV when stretched, so its dE/d ln V is −1.64 eV and its dE/dP is 7.6 meV per GPa.", "The remaining notes are on the crystal's structure and ground state.", "The crystal lies 27 meV per atom above another structure of this formula, a measured one (COD 1534928) in space group Pnma."]}, "run_times": {"this_property": ["r²SCAN relaxation in a fixed cell, 5 runs (9 atoms, 294 k-points): from 11 s (2 steps) to 17 s (4 steps) on 4 vCPUs (AMD EPYC), summing to 67 s.", "r²SCAN single point with band energies, 3 runs (9 atoms, 64 k-points, bands at 27 k-points): 6 to 8 s each on 4 vCPUs (AMD EPYC), summing to 21 s.", "Together these used 5.9 vCPU-minutes."]}}